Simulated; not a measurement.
{"formula": "CaIn2As2", "space_group": "R-3m", "property": "lattice thermal conductivity", "of": {"temperature_K": 600}, "method": {"name": "the phonons' Boltzmann equation with three-phonon, four-phonon and isotope scattering, and wave-like tunnelling between branches, on forces from r²SCAN+rVV10", "program": "The DFT code, phono3py 4.13 and FourPhonon 1.3, with our own scripts for the force constants", "known_error": "In our test of r²SCAN near 300 K on 44 crystals that are bonded in three dimensions, it lay typically 13% above single crystals' measured values and 50% above polycrystals', and one in ten was off by a factor of 2."}, "notes": ["The crystal is taken as perfectly ordered, and any mixing of its elements on one kind of site, as in a solid solution, would usually lower the conductivity, and greatly if their masses differ widely.", "The conductivity is a mean over directions, for the perfect lattice as it is at 0 K, whether or not that survives to this temperature.", "The force constants were fitted to the forces in 114 randomly displaced supercells, without the long-range forces of Born charges, for which the crystal's gap in r²SCAN+rVV10 is too narrow.", "The strongest bonds set the cubic forces' share, which says little of a loosely held atom.", "The carriers' medians are weighted by the heat that each mode carries, and that of the free path needn't be the product of the other two. These medians follow whichever modes still carry the heat, so more scattering can raise them.", "Branches are counted from the lowest at each wavevector.", "The phonons' mesh has 2,601 wavevectors, and a listed mode's share of the heat is that of all its equivalent wavevectors together. The modes nearest Γ also stand for the longer waves that the mesh misses, so their shares, and those of the lowest frequencies, depend on the mesh.", "Tunnelling between branches is in the conductivity, and is left out of the shares of the heat and of the medians.", "Wavevectors q are in the reciprocal axes of the conventional cell."], "caution": "Some of these results are doubtful; see the notes after them.", "structure": {"cell": {"a": 4.161, "c": 26.511}, "sites": [["Ca", "3a", 0, 0, 0], ["In", "6c", 0, 0, 0.4476], ["As", "6c", 0, 0, 0.265]], "relaxed_in": "r²SCAN+rVV10", "starting_structure": "a calculated one from the Alexandria database"}, "values": {"conductivity_W_per_m_K": 2.7, "conductivity_by_axis_W_per_m_K": {"a": 2.7, "b": 2.7, "c": 2.5}, "isotopically_pure_conductivity_W_per_m_K": 2.7, "conductivity_in_100_nm_grains_W_per_m_K": 2.0, "conductivity_by_axis_within_one_100_nm_grain_W_per_m_K": {"a": 2.1, "b": 2.1, "c": 1.8}, "frequency_below_which_heat_is_carried_in_100_nm_grains_cm-1": {"50%": 53, "90%": 142}, "percent_of_heat_by_the_lowest_three_branches_in_100_nm_grains": 68, "lattice_thermal_diffusivity_mm2_per_s": 1.7, "isochoric_heat_capacity_MJ_per_m3_K": 1.55, "heat_carriers": {"median_free_path_nm": 20, "median_speed_km_per_s": 2.0, "median_lifetime_ps": 9.9, "percent_of_heat_capacity_that_carries_half_the_heat": 1.7}, "frequency_below_which_heat_is_carried_cm-1": {"50%": 46, "90%": 113}, "percent_of_heat_by_frequency_cm-1": {"0 to 20": 14, "20 to 40": 28, "40 to 60": 27, "60 to 80": 13, "80 to 100": 6, "100 to 120": 2, "120 to 140": 2, "140 to 160": 2, "160 to 180": 3, "over 180": 3}, "percent_of_heat_by_branch": {"1": 33, "2": 24, "3": 19, "4": 5, "5": 9, "6": 3, "7 to 15": 8}, "modes_that_carry_the_most_heat": [{"branch": 3, "at": "q = (1/17, 0, 0)", "equivalent_wavevectors": 6, "frequency_cm-1": 25, "speed_km_per_s": 4.5, "lifetime_ps": 26, "percent_of_heat": 3.1}, {"branch": 3, "at": "q = (0, 1/17, 1/3)", "equivalent_wavevectors": 6, "frequency_cm-1": 28, "speed_km_per_s": 3.9, "lifetime_ps": 40, "percent_of_heat": 2.9}, {"branch": 2, "at": "q = (1/17, 0, 1/3)", "equivalent_wavevectors": 6, "frequency_cm-1": 16, "speed_km_per_s": 2.4, "lifetime_ps": 87, "percent_of_heat": 2.3}, {"branch": 1, "at": "q = (1/17, 0, 1/3)", "equivalent_wavevectors": 6, "frequency_cm-1": 15, "speed_km_per_s": 2.1, "lifetime_ps": 100, "percent_of_heat": 2.2}, {"branch": 1, "at": "q = (1/17, 0, 0)", "equivalent_wavevectors": 6, "frequency_cm-1": 12, "speed_km_per_s": 2.4, "lifetime_ps": 60, "percent_of_heat": 1.9}, {"branch": 2, "at": "q = (1/17, 0, 0)", "equivalent_wavevectors": 6, "frequency_cm-1": 15, "speed_km_per_s": 2.8, "lifetime_ps": 38, "percent_of_heat": 1.6}, {"branch": 3, "at": "q = (0, 0, 1/3)", "equivalent_wavevectors": 2, "frequency_cm-1": 18, "speed_km_per_s": 4.2, "lifetime_ps": 62, "percent_of_heat": 1.6}, {"branch": 1, "at": "q = (0, 1/17, 2/3)", "equivalent_wavevectors": 6, "frequency_cm-1": 23, "speed_km_per_s": 2.3, "lifetime_ps": 65, "percent_of_heat": 1.3}], "heat_capacity_weighted_anharmonic_linewidth_percent_of_frequency": 3.1, "cubic_forces_at_classical_thermal_displacements_percent_of_harmonic": 29, "four_phonon_percent_of_heat_carrying_phonons_scattering": 12, "tunnelling_percent_of_conductivity": 6}, "ground_state": {"method": "r²SCAN+rVV10", "program": "dft", "energy_above_hull_meV_per_atom": 0, "magnetic_order": "none"}, "notes_on_the_results": {"notes": ["The conductivity would be 15% higher without four-phonon scattering, and 1% lower in the relaxation-time approximation.", "Our own correction for the longest sound waves, which phono3py's mesh samples poorly, gives 8% of the conductivity.", "The grains' walls are taken to scatter every phonon. The conductivity in grains includes 0.17 W/(m K) of tunnelling, which was calculated again with the walls' scattering added to the modes' widths. The values by axis within one grain include tunnelling.", "Tunnelling isn't calculated again for the mean values without four-phonon scattering and with one isotope of each element, but is held at 0.17 W/(m K).", "By the fitted force constants, the lowest optical mode at Γ is 58 cm⁻¹, moving the atoms mostly perpendicular to c, with 74% of its kinetic energy on In and 26% on As; and the lowest mode of the waves that double the cell, at q = (0, 0, 3/2), is 34 cm⁻¹, moving the atoms mostly perpendicular to c, with 57% of its kinetic energy on In, 33% on As and 10% on Ca. Under 40 cm⁻¹ the fit can be off by tens of cm⁻¹, and can hide a weak instability. A mode can be low because its atoms are heavy, so these shares needn't show which atom is held most loosely.", "A separate calculation of its harmonic spectrum, by frozen waves, found no imaginary mode at its own wavevectors.", "The remaining notes are on the crystal's structure and ground state.", "In r²SCAN+rVV10, a gap as narrow as this crystal's is often half the real one, or less."]}, "run_times": {"this_property": ["Drawing of randomly displaced supercells: 1 s on 4 vCPUs (AMD EPYC).", "r²SCAN+rVV10 single point, 118 runs: from 8 s (20 atoms, 36 k-points) to 39 s (30 atoms, 72 k-points) on 16 vCPUs (AMD EPYC), summing to 33 min.", "phono3py and FourPhonon, phonon Boltzmann transport with three-phonon scattering and randomly sampled four-phonon processes, after a fit of force constants to given forces (5 atoms, 2,601 three-phonon q-points): 3.5 min on 16 vCPUs (AMD EPYC).", "Together these used 9.8 vCPU-hours."]}}